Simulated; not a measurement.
{"material": "amorphous SiO₂/largely crystalline HfO₂ with an oxide layer of 50% Ag and 50% Ba", "family": "dipole layers between amorphous silica and largely crystalline hafnia", "design": {"dopant": "Ag", "codopant": "Ba", "share": 50}, "added_cations_1e14_per_cm2": {"Ag": 3.63, "Ba": 3.63}, "method": "Learned potentials made this structure. NEP89 quenched the two films, and PET-MAD relaxed them, and then, with every mass set to 25 u, melted the middle of the stack at 5000 K, held it at 3200 K for 4.5 ps, cooled it to 1400 K in 9 ps and then to 100 K, and relaxed it. r²SCAN at 500 eV (PAW, Γ point, dipole correction) then relaxed it for up to 12 steps, towards 0.12 eV/Å. Atoms tagged 0 stayed where the potentials put them, and those tagged 2 moved as one body. The undoped stacks' and crystalline oxides' values were calculated beforehand in the DFT code, with the same PAW files. A threshold shift is the vacuum step of a blank, which is the same stack with a layer of HfO₂, less this stack's.", "check_against_measurements": "This method missed its check: for six elements, differences between mean shifts were 0.32 V off, where 0.25 was allowed and predicting no change gives 0.44. That supports a large change's direction, and not its size. The other quantities are unchecked. No measured shift was compared for Ag. No measured shift was compared for Ba.", "limits": "There is no silicon channel, gate metal or fixed charge, and the layer was put at the interface by hand. The potentials have no explicit long-range electrostatics. PET-MAD's energies favour large dipoles more than r²SCAN's do, so it probably exaggerates differences between layers. The slab's free faces can set its gap. The melt's height is fixed by an assumed volume for each oxide, which the added thickness mostly repeats.", "note": "This is one small glass. Its step scatters from glass to glass by 0.6 to 1.2 V, depending on the layer, so only the mean of many is a prediction. A state's shares are as the DFT code divides it among the atoms, and another division would give other shares.", "zero_of_the_shifts": "The blank only adds HfO₂ to HfO₂, which should shift nothing, yet its vacuum step lies 0.26 ± 0.05 V from that of the stack with no layer, for an unknown cause. So the zero of these shifts is unsure by about that much, and those from the blank were mostly more negative than the measured ones.", "threshold_shift_of_all_cells_V": {"mean": -1.157, "standard_error": 0.089, "cells": 121, "mean_from_the_stack_with_no_layer": -0.899}, "r2SCAN": {"vacuum_step_hafnia_less_silica_eV": -0.555, "slab_gap_eV": 2.381, "highest_filled_state_shares": {"O": 0.47, "Si": 0.02, "Hf": 0.01, "Ag": 0.5, "Ba": 0.01}, "lowest_empty_state_shares": {"O": 0.42, "Si": 0.02, "Hf": 0.04, "Ag": 0.48, "Ba": 0.04}, "threshold_shift_V": -0.421, "largest_force_left_eV_per_angstrom": 0.088, "dopants": {"Ag": {"effective_coordination_number": 2.99, "oxygen_bond_angstrom": 2.287, "share_of_its_oxygens_on_Si": 0.44, "share_of_its_oxygens_on_Hf": 0.56}, "Ba": {"effective_coordination_number": 5.49, "oxygen_bond_angstrom": 2.74, "share_of_its_oxygens_on_Si": 0.33, "share_of_its_oxygens_on_Hf": 0.75}}, "Si_O_Si_bridges": 45, "oxygens_on_one_Si": 6, "O_O_bonds": 0}, "structure_from_the_learned_potentials": {"cell_angstrom": [10.5, 10.5, 29.0], "elements": "O O O O O O Si O Si Si Si O O O O O Si Si Si O O O O O O Si Si Si O O O Si O O O O Si O O O O Si O O O O Si Si O O Si Si O O Si O O O O O Si Si Si Si O O O Si O O O Si O O Hf O O Hf O Hf O O O Hf O Hf O O O O Hf O Hf Hf Hf Hf O O O O O O Hf O O O Hf O Hf O O O O Hf O O Hf Hf O O O Hf O O Hf O Hf O O O Hf Hf O O O Hf Hf O O O O Hf O O Ag O O Ag Ag Ba O O O Ba Ag O Ba Ba", "tags": "10111001101101000101001001100010000101111001000010001111001111100101010121112212222122111221211121121122211112112222121221122112211122122111222111111111111111", "positions_angstrom": [[7.874, 2.438, 10.023], [5.072, 6.774, 6.416], [5.942, 5.902, 9.712], [7.851, 4.526, 11.544], [0.83, 8.34, 11.942], [7.881, 7.636, 6.079], [1.552, 8.604, 6.422], [8.407, 2.274, 12.748], [4.392, 5.454, 9.655], [4.148, 9.952, 6.254], [7.561, 9.772, 11.146], [3.755, 6.44, 10.798], [2.979, 3.093, 6.324], [3.169, 2.382, 12.039], [3.766, 5.393, 8.146], [9.77, 1.144, 8.511], [4.413, 2.364, 6.555], [2.918, 10.38, 14.661], [8.202, 1.289, 8.915], [4.228, 3.934, 10.186], [1.189, 4.68, 7.906], [5.832, 3.13, 6.247], [1.138, 0.532, 11.815], [2.469, 7.542, 7.286], [9.342, 5.638, 5.358], [0.899, 6.77, 11.511], [2.782, 0.816, 11.76], [9.357, 4.074, 5.805], [6.7, 7.83, 8.271], [0.802, 9.751, 7.285], [1.062, 6.577, 9.906], [0.252, 5.694, 8.766], [4.373, 0.968, 5.707], [9.897, 6.681, 7.766], [2.63, 5.498, 5.823], [6.757, 8.349, 10.853], [3.447, 0.871, 8.708], [6.708, 10.351, 12.342], [0.542, 9.708, 9.742], [5.904, 2.772, 11.879], [10.012, 6.016, 11.994], [7.42, 2.819, 6.527], [1.883, 1.278, 8.525], [4.337, 7.157, 13.484], [0.444, 3.66, 5.717], [4.423, 2.023, 8.143], [1.805, 4.212, 6.449], [0.62, 0.262, 8.525], [2.427, 1.308, 15.405], [3.784, 10.035, 7.847], [9.432, 7.019, 6.226], [6.34, 7.835, 6.693], [3.286, 0.01, 13.056], [9.874, 4.688, 9.713], [6.903, 7.205, 9.722], [1.989, 6.15, 12.563], [8.34, 2.939, 5.119], [7.462, 1.465, 7.46], [5.659, 2.127, 15.895], [3.514, 0.502, 10.324], [4.413, 3.37, 11.682], [8.974, 5.413, 10.85], [3.652, 6.216, 12.43], [3.541, 6.37, 6.872], [8.438, 3.956, 7.203], [7.644, 10.446, 9.652], [2.795, 9.296, 5.549], [7.551, 2.901, 11.576], [5.598, 9.187, 6.129], [9.16, 9.689, 11.63], [0.24, 7.899, 5.682], [0.242, 9.73, 11.313], [7.766, 3.069, 21.863], [1.309, 4.848, 19.497], [2.343, 6.62, 19.712], [9.038, 4.806, 20.179], [7.765, 10.07, 21.864], [3.927, 1.315, 22.36], [7.71, 7.591, 15.433], [1.262, 6.564, 23.455], [7.809, 1.317, 23.82], [10.294, 6.566, 22.061], [10.293, 3.066, 22.063], [7.731, 3.199, 19.709], [2.556, 4.815, 23.831], [1.262, 3.064, 23.456], [3.848, 10.428, 18.08], [3.821, 8.379, 20.208], [8.995, 9.843, 18.047], [7.809, 4.817, 23.818], [6.516, 3.064, 23.45], [9.072, 1.505, 20.136], [9.179, 4.816, 22.348], [2.57, 3.131, 19.641], [5.028, 5.073, 18.52], [9.941, 1.229, 18.326], [0.116, 1.315, 23.876], [3.93, 3.192, 18.059], [6.906, 1.754, 18.519], [5.37, 1.314, 23.881], [1.996, 9.108, 14.993], [0.917, 10.271, 18.68], [1.262, 10.064, 23.456], [0.115, 4.816, 23.877], [2.516, 6.568, 21.874], [6.347, 6.875, 18.422], [10.438, 4.911, 17.99], [6.883, 4.238, 17.914], [3.953, 1.411, 16.778], [10.292, 10.064, 22.064], [3.724, 4.845, 20.212], [3.411, 1.333, 20.275], [5.04, 10.065, 22.068], [6.516, 6.564, 23.449], [2.557, 1.318, 23.832], [5.369, 8.314, 23.881], [2.67, 9.981, 19.737], [9.179, 1.315, 22.348], [8.992, 1.382, 16.314], [2.514, 3.069, 21.873], [7.767, 6.569, 21.863], [7.731, 6.326, 19.77], [3.568, 6.441, 18.202], [2.557, 8.317, 23.83], [3.928, 8.314, 22.358], [9.155, 3.228, 18.095], [7.443, 2.673, 16.702], [5.369, 4.815, 23.881], [7.808, 8.316, 23.818], [8.852, 6.26, 17.942], [10.296, 8.504, 18.844], [7.324, 5.954, 16.509], [0.115, 8.314, 23.878], [5.04, 3.065, 22.068], [7.995, 4.286, 15.551], [6.516, 10.064, 23.45], [9.18, 8.315, 22.348], [5.352, 5.58, 16.394], [1.28, 8.332, 20.184], [8.835, 8.076, 20.173], [5.041, 6.564, 22.066], [3.927, 4.814, 22.36], [2.514, 10.071, 21.874], [6.375, 4.794, 20.171], [6.473, 1.071, 14.089], [4.209, 4.651, 12.696], [8.383, 6.675, 10.052], [8.148, 9.733, 15.844], [5.135, 4.223, 14.706], [6.638, 9.892, 19.469], [0.392, 4.871, 16.121], [1.151, 2.391, 18.461], [0.824, 6.987, 18.021], [0.239, 7.217, 14.964], [6.278, 8.473, 13.634], [4.378, 10.304, 15.418], [10.254, 2.878, 14.445], [4.131, 7.853, 16.199]]}, "structure_after_r2SCAN": {"cell_angstrom": [10.5, 10.5, 29.0], "elements": "O O O O O O Si O Si Si Si O O O O O Si Si Si O O O O O O Si Si Si O O O Si O O O O Si O O O O Si O O O O Si Si O O Si Si O O Si O O O O O Si Si Si Si O O O Si O O O Si O O Hf O O Hf O Hf O O O Hf O Hf O O O O Hf O Hf Hf Hf Hf O O O O O O Hf O O O Hf O Hf O O O O Hf O O Hf Hf O O O Hf O O Hf O Hf O O O Hf Hf O O O Hf Hf O O O O Hf O O Ag O O Ag Ag Ba O O O Ba Ag O Ba Ba", "tags": "10111001101101000101001001100010000101111001000010001111001111100101010121112212222122111221211121121122211112112222121221122112211122122111222111111111111111", "positions_angstrom": [[7.83, 2.443, 9.981], [5.072, 6.774, 6.416], [5.974, 5.848, 9.676], [7.888, 4.5, 11.547], [0.814, 8.366, 11.92], [7.881, 7.636, 6.079], [1.552, 8.604, 6.422], [8.462, 2.178, 12.632], [4.416, 5.422, 9.633], [4.148, 9.952, 6.254], [7.564, 9.758, 11.068], [3.774, 6.44, 10.726], [2.979, 3.093, 6.324], [3.2, 2.338, 12.04], [3.766, 5.393, 8.146], [9.77, 1.144, 8.511], [4.413, 2.364, 6.555], [2.977, 10.219, 14.5], [8.202, 1.289, 8.915], [4.223, 3.903, 10.153], [1.189, 4.68, 7.906], [5.832, 3.13, 6.247], [1.124, 0.574, 11.784], [2.469, 7.542, 7.286], [9.342, 5.638, 5.358], [0.903, 6.805, 11.483], [2.788, 0.789, 11.714], [9.357, 4.074, 5.805], [6.7, 7.83, 8.271], [0.802, 9.751, 7.285], [1.06, 6.602, 9.879], [0.252, 5.694, 8.766], [4.373, 0.968, 5.707], [9.897, 6.681, 7.766], [2.63, 5.498, 5.823], [6.809, 8.299, 10.831], [3.447, 0.871, 8.708], [6.616, 10.393, 12.144], [0.545, 9.709, 9.736], [5.914, 2.799, 11.861], [10.034, 6.026, 11.971], [7.42, 2.819, 6.527], [1.883, 1.278, 8.525], [4.418, 7.195, 13.34], [0.444, 3.66, 5.717], [4.423, 2.023, 8.143], [1.805, 4.212, 6.449], [0.62, 0.262, 8.525], [2.487, 1.158, 15.205], [3.784, 10.035, 7.847], [9.432, 7.019, 6.226], [6.34, 7.835, 6.693], [3.283, -0.157, 12.891], [9.91, 4.664, 9.718], [6.925, 7.158, 9.7], [2.017, 6.195, 12.507], [8.34, 2.939, 5.119], [7.462, 1.465, 7.46], [5.752, 1.989, 15.668], [3.526, 0.491, 10.293], [4.414, 3.362, 11.659], [8.999, 5.388, 10.848], [3.678, 6.234, 12.357], [3.541, 6.37, 6.872], [8.438, 3.956, 7.203], [7.675, 10.404, 9.574], [2.795, 9.296, 5.549], [7.559, 2.878, 11.554], [5.598, 9.187, 6.129], [9.147, 9.724, 11.608], [0.24, 7.899, 5.682], [0.229, 9.756, 11.302], [7.865, 2.899, 21.493], [1.412, 4.675, 19.202], [2.446, 6.451, 19.361], [9.153, 4.624, 19.795], [7.864, 9.9, 21.494], [4.026, 1.146, 21.99], [7.908, 7.402, 15.085], [1.361, 6.395, 23.086], [7.908, 1.148, 23.451], [10.393, 6.397, 21.692], [10.392, 2.896, 21.694], [7.83, 3.017, 19.348], [2.655, 4.645, 23.462], [1.361, 2.895, 23.086], [4.003, 10.237, 17.785], [3.916, 8.192, 19.836], [9.113, 9.67, 17.684], [7.908, 4.647, 23.449], [6.615, 2.894, 23.08], [9.191, 1.332, 19.776], [9.278, 4.646, 21.978], [2.675, 2.976, 19.315], [5.14, 4.907, 18.168], [10.062, 1.046, 17.968], [0.215, 1.145, 23.506], [4.047, 3.041, 17.741], [7.037, 1.57, 18.15], [5.468, 1.144, 23.512], [2.078, 8.956, 14.883], [1.036, 10.103, 18.325], [1.361, 9.894, 23.086], [0.214, 4.646, 23.508], [2.614, 6.398, 21.504], [6.463, 6.732, 18.068], [10.542, 4.693, 17.714], [7.006, 4.069, 17.551], [4.046, 1.272, 16.549], [10.391, 9.895, 21.695], [3.839, 4.682, 19.859], [3.509, 1.168, 19.912], [5.139, 9.895, 21.699], [6.615, 6.394, 23.079], [2.656, 1.148, 23.463], [5.468, 8.144, 23.511], [2.772, 9.806, 19.396], [9.278, 1.146, 21.978], [9.168, 1.22, 15.964], [2.613, 2.9, 21.503], [7.866, 6.399, 21.493], [7.845, 6.152, 19.398], [3.649, 6.227, 17.842], [2.656, 8.147, 23.46], [4.027, 8.145, 21.989], [9.259, 3.031, 17.738], [7.61, 2.511, 16.341], [5.468, 4.645, 23.511], [7.907, 8.146, 23.448], [8.97, 6.068, 17.57], [10.414, 8.336, 18.502], [7.442, 5.772, 16.152], [0.214, 8.144, 23.508], [5.139, 2.895, 21.699], [8.124, 4.123, 15.199], [6.615, 9.894, 23.08], [9.279, 8.145, 21.978], [5.475, 5.449, 16.05], [1.374, 8.165, 19.843], [8.941, 7.904, 19.803], [5.14, 6.394, 21.697], [4.026, 4.645, 21.99], [2.613, 9.901, 21.504], [6.488, 4.626, 19.806], [6.504, 0.881, 13.96], [4.164, 4.657, 12.632], [8.405, 6.623, 10.009], [8.272, 9.601, 15.469], [5.165, 3.899, 14.536], [6.751, 9.702, 19.098], [0.552, 4.626, 15.863], [1.268, 2.237, 18.123], [0.924, 6.796, 17.695], [0.331, 7.026, 14.894], [6.472, 8.375, 13.514], [4.476, 10.194, 15.165], [10.495, 2.676, 14.185], [4.3, 7.752, 16.001]]}, "run_times": ["melt and quench of 2 cells with the learned potential PET-MAD, 64 runs (158 atoms): 1,926 to 5,491 s each on 4 vCPUs (AMD EPYC, Intel Xeon).", "r²SCAN relaxation, 122 runs (158 atoms): 113 to 1,238 s each on 16 vCPUs (AMD EPYC, Intel Xeon).", "HSE06 single point, 3 runs (158 atoms): 436 to 869 s each on 16 vCPUs (AMD EPYC, Intel Xeon)."]}